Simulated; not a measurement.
{"film": "amorphous In–Ga–Zn oxide (In:Ga:Zn = 1:1:2)", "defect": "an oxygen vacancy", "method": "Plane-wave PAW DFT in VASP 6.6.1, with the potentials In_d, Ga_d_GW, Zn, O and H, at 450 eV, in a periodic amorphous cell of about 72 metal atoms, made self-consistent at the one k-point (¼, ¼, ¼). Each run begins with a rough one in PBEsol, which in a charged cell gives a BRMIX warning, as it starts from neutral atoms. Every run is a single point at a structure that r²SCAN relaxed in our DFT code, in a cell that a learned potential had quenched. A defect's structure is a minimum from a search about one site. It needn't be the lowest there, nor its charge the stable one. The cell has one defect for about 100 O, and a uniform background cancels any charge. Its O are matched to the perfect film's by the least movement, which also names any vacant site, and a distance from the defect is from the nearest of that site and its H. r²SCAN and LAK are meta-GGAs, and HSE06 is a screened hybrid. A quadrupole coupling, as NMR sees it, is C_Q = eQV_zz/h, where V_zz is the largest principal value in size of the electric field gradient at the nucleus, with the atoms at rest and no spin. η is that tensor's asymmetry, from 0 to 1, and near 1 the sign of C_Q means little. Q is 2.85783 for ²H, −25.58 for ¹⁷O, 772 for ¹¹⁵In, 107 for ⁷¹Ga and 122 for ⁶⁷Zn, in mb (Pyykkö, Mol. Phys. 116, 1328, 2018), the last good to 8%. The cores are frozen, so their polarisation is left out. The atoms described are any H, any hydroxyl's O, the nearest metal to any H on metal and, where electrons are trapped, the nearby metal or pair of metals whose spheres gain most s electrons in r²SCAN. Beside an H, those must also match the metals that hold the electrons in our DFT code. If that leaves no O or no metal, the most changed one is added, which is that within 4 Å whose 1s level the defect moves most, up or down. In, Ga and Zn count as bonded to O within 2.65, 2.35 and 2.5 Å, and to H within 2.45, 2.2 and 2.25, and H to O within 1.3.", "film's_making": "The film is modelled by 8 cubic, periodic and stoichiometric cells of 162 atoms, with no surface and no hydrogen of their own. A learned potential cooled each from a melt, at 30 K/ps from 1,900 to 700 K, at no pressure. Most compositions were cooled more slowly, but those like this one then tend to crystallise. r²SCAN relaxed the cells to zero pressure, though a cube keeps a shear stress of about 1 GPa, and aged them: it put a vacancy (neutral, and +2) or a proton at each O, or a hydride beside each metal atom, relaxed, undid that and relaxed again, and kept any form that was over 0.04 eV lower with no O–O or metal–metal bond. A wider search can still find lower ones. A sputtered or ALD film isn't made so, and its structure may differ.", "known_errors": "Against PySCF's r²SCAN with all electrons in 11 small molecules, the gradients at In, Ga and Zn were on average 10 to 12% too small with the usual potentials, and 2 to 4% with semicore ones, which free the next s and p shells. With either they were about 4% too small at O, and 3% too large at H. In four cells of amorphous InGaZnO₄, semicore potentials raised In's by 10%, Ga's by 9% and Zn's by 4%. No value here is corrected for that. In five defects' cells with the usual potentials, a cutoff of 600 eV or four k-points moved an element's in r²SCAN by under 1% on average. No larger cell was tried, and no second code has repeated a film.", "lab_check": "Against seven measured couplings of Zn, Ga and O in crystalline oxides and hydroxides, r²SCAN's median miss was 20%, which misses our bar of 15%, LAK's 20% and HSE06's 18%. r²SCAN's were 20 to 26% too small at three Ga, 43% at the one Zn, and up to 17% too large at three O. With semicore potentials, which we tried afterwards, its median miss was 18%. We found none at In or H, or in a film.", "series": "Quadrupole couplings: oxygen vacancies in amorphous In–Ga–Zn oxide (In:Ga:Zn = 1:1:2)", "cell": {"name": "cell 1, site 132", "atoms_with_no_defect": "In18 Ga18 Zn36 O90", "side_Å": 12.81, "film's_density_g/cm³": 5.67}, "charge": "+2", "metals_about_the_vacant_site_in_the_perfect_film": "Ga2Zn", "atoms_within_4_Å_of_the_defect_or_described_below,_by_their_numbers_in_this_cell,_xyz_in_Å": "the vacant site: 0.00 0.00 0.00; O 141: 1.04 0.71 -0.96; Ga 22: 1.39 -0.97 -0.17; Ga 18: -0.50 1.69 -0.82; Zn 64: -1.61 -0.88 0.64; O 101: -0.21 -2.08 -0.06; O 74: -2.01 0.57 -0.72; O 151: 1.65 -1.22 1.74; O 95: -1.49 0.06 2.30; O 113: -0.29 2.89 0.52; O 158: 1.36 -1.74 -2.15; O 127: 3.23 -0.36 -0.32; Zn 51: -2.29 -0.56 -2.31; In 14: 0.62 -0.19 3.28; Zn 63: 2.02 0.12 -2.67; In 3: -1.36 2.29 2.25; O 123: -0.79 2.53 -2.44; O 147: 0.52 1.84 3.10; Zn 40: -0.32 -3.63 1.19; O 102: -3.40 -1.77 0.57; Zn 38: 3.60 1.58 -0.33; O 77: -1.09 -0.27 -3.79", "about_this_form": ["This form is a minimum in r²SCAN, but not in HSE06. Relaxing it in HSE06 in our DFT code led to another structure, with a move of 0.8 Å and a formation energy about 0.1 eV lower. All values here, HSE06's included, are at r²SCAN's structure.", "The film doesn't go back once this defect is undone, so its changes include a lasting rearrangement."], "nuclei": [{"nucleus": "¹⁷O of atom 74", "is": "the most changed O within 4 Å", "neighbours_(and_how_many_O_each_metal_has)": "Ga at 1.89 Å (4 O), Zn at 1.97 Å (4 O), Zn at 2.01 Å (4 O), Zn at 2.04 Å (4 O)", "from_the_defect_Å": 2.21, "in_the_perfect_film": "Zn at 1.85 Å (3 O), Zn at 2.01 Å (4 O), Zn at 2.02 Å (4 O), In at 2.24 Å (6 O)", "moved_from_there_Å": 0.97, "in_the_perfect_film_in_r²SCAN": {"C_Q_MHz": -2.38, "η": 0.94}, "C_Q_MHz": {"r²SCAN": 2.49, "LAK": 2.38, "HSE06": 2.55}, "η": {"r²SCAN": 0.53, "LAK": 0.53, "HSE06": 0.55}}, {"nucleus": "⁷¹Ga of atom 22", "is": "the most changed metal within 4 Å", "neighbours": "O at 1.89, 1.94, 1.94, 1.95 and 2.13 Å; nearest metal Zn at 2.80 Å", "from_the_defect_Å": 1.7, "in_the_perfect_film": "O at 1.85, 1.88, 1.95, 1.96 and 2.01 Å; nearest metal Zn at 2.80 Å", "moved_from_there_Å": 0.41, "in_the_perfect_film_in_r²SCAN": {"C_Q_MHz": -11.8, "η": 0.82}, "C_Q_MHz": {"r²SCAN": 24.8, "LAK": 24.9, "HSE06": 25.5}, "η": {"r²SCAN": 0.37, "LAK": 0.37, "HSE06": 0.38}}], "other_atoms_within_4_Å": {"columns": "the atom (and its neighbours), its distance from the defect in Å, C_Q in MHz in the perfect film in r²SCAN, the same here in r²SCAN, LAK and HSE06, and η here in r²SCAN", "rows": ["O 141 (Ga2Zn, was InGaZn2) 1.58 -2.87 4.58 4.31 4.79 0.16", "Ga 18 (4 O) 1.94 15.8 12.3 12.4 12.7 0.85", "Zn 64 (4 O) 1.94 22.1 -15.6 -15.8 -16.4 0.87", "O 101 (InGaZn2, was InGaZn) 2.09 3.03 3.29 3.11 3.39 0.23", "O 151 (InGa2) 2.69 5.83 6.18 5.82 6.40 0.28", "O 95 (In2Zn2) 2.74 -1.89 -1.63 -1.56 -1.66 0.62", "O 113 (InGaZn) 2.95 5.40 5.41 5.00 5.64 0.42", "O 158 (InGaZn3, was GaZn3) 3.08 2.41 1.76 1.69 1.84 0.34", "O 127 (Ga2Zn) 3.27 4.76 5.60 5.27 5.77 0.21", "Zn 51 (4 O, was 3 O) 3.30 46.9 11.1 11.4 11.5 0.38", "In 14 (5 O) 3.35 -330 -396 -391 -421 0.29", "Zn 63 (4 O) 3.35 20.3 29.6 30.2 29.9 0.42", "In 3 (6 O) 3.49 173 134 132 142 0.31", "O 123 (InGa2, was InGaZn) 3.60 4.96 3.53 3.26 3.68 0.54", "O 147 (In2Zn, was In2Zn2) 3.64 -1.90 3.85 3.46 4.09 0.67", "Zn 40 (4 O) 3.83 -15.4 -11.4 -11.6 -12.0 0.59", "O 102 (InGaZn2) 3.88 2.39 2.88 2.75 3.02 0.26", "Zn 38 (3 O) 3.95 51.7 47.1 48.0 47.5 0.18", "O 77 (InGaZn2, was InZn3) 3.96 2.63 1.84 1.69 1.91 0.45"]}, "run_times": ["r²SCAN ground state, with core levels and field gradients, in VASP, 2 runs (161 to 162 atoms): 581 to 937 s each on 16 vCPUs (AMD EPYC, Intel Xeon).", "LAK ground state, with core levels and field gradients, in VASP (161 atoms): 872 s on 16 vCPUs (AMD EPYC).", "HSE06 ground state, with core levels and field gradients, in VASP (161 atoms): 2,769 s on 16 vCPUs (Intel Xeon)."]}